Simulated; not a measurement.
{"formula": "BaPd(SeO3)2", "space_group": "C2/c", "property": "Bader charges", "method": {"name": "r²SCAN, with Bader's analysis of the density", "program": "our DFT code", "known_error": "In our tests on over 100 crystals, our DFT code's and VASP's mean charges of an element differed by 0.01 e in the median, and by about 0.3 e at most, in perchlorates, where our DFT code's match a calculation with all the electrons."}, "notes": ["Sites are numbered by element in the order of the structure's list, and are given only where an element's atoms differ by 0.05 e or more.", "A Bader charge is not an oxidation state: in a salt it's usually smaller, and in an alloy it also counts how the atoms share the space.", "Our own script averages the atoms' charges, and gives any maximum of the density on a bond between two like atoms of a non-metal or metalloid to those atoms.", "The remaining notes are on the crystal's structure and ground state.", "In our tests on compounds of Rh, Ir, Pd, Pt or Au with oxygen or a halogen, the gap in r²SCAN was typically 30 to 50% narrower than HSE06's, which may itself be too wide."], "values": {"mean_charges_e": {"Ba": 1.71, "Pd": 0.92, "Se": 2.02, "O": -1.11}, "charges_of_unlike_sites_e": {"O1": -1.08, "O2": -1.07, "O3": -1.18}, "mean_basin_volumes_Å3": {"Ba": 25.6, "Pd": 18.0, "Se": 15.6, "O": 16.1}}, "structure": {"cell": {"a": 8.336, "b": 5.212, "c": 15.931, "beta": 91.34}, "sites": [["Ba", "4e", 0, 0.0342, 0.25], ["Pd", "4a", 0, 0, 0], ["Se", "8f", 0.1372, 0.4904, 0.0913], ["O", "8f", 0.0426, 0.2169, 0.6023], ["O", "8f", 0.0319, 0.2949, 0.4191], ["O", "8f", 0.1876, 0.441, 0.1924]], "relaxed_in": "r²SCAN", "starting_structure": "a calculated one from the Materials Project"}, "ground_state": {"method": "r²SCAN", "program": "our DFT code", "energy_above_hull_meV_per_atom": 0, "magnetic_order": "none"}, "run_times": {"this_property": ["Our DFT code, r²SCAN single point with Bader charges (20 atoms, 120 k-points): 8 s on 16 vCPUs (AMD EPYC)."]}}